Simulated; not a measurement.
{"property": "core-level binding energies and their shifts (XPS)", "surface": "α-quartz SiO₂(0001) with 9.7 geminal silanols per nm²", "species": "BF3 (boron trifluoride), adsorbed whole. Its B is bonded to 1 O of the surface. It accepts 1 hydrogen bond.", "structure_from": "r²SCAN+rVV10 in our DFT code relaxed it, after a search with a learned potential. It's the lowest structure found in which the adsorbate stays whole, and its reactions, which may lead lower, weren't searched for. In that functional it lies at -0.66 eV from the clean slab and the free adsorbate.", "series": ["Core levels after adsorption of compounds of B on α-quartz SiO₂(0001) with 9.7 geminal silanols per nm², changing the ligands", "Core levels after adsorption of the compounds MF3 on α-quartz SiO₂(0001) with 9.7 geminal silanols per nm², changing the central atom M", "Core levels after adsorption of BF3 on hydroxylated SiO₂, changing its form and face"], "slab": "The slab was cut from the bulk crystal, with five planes of Si. Its lowest layers are held at the bulk's places, and their cut bonds are capped with OH. Its top was annealed with the learned potential PET-MAD-S 1.6, and r²SCAN+rVV10 then chose among several forms. Here its cell has 35 Si, 84 O, 28 H, B and 3 F in all, on 1.44 nm², which makes 0.70 of the added species per nm².", "definition": "A binding energy is the energy that takes one electron out of that atom's core shell, with the other electrons relaxed and the nuclei held, as in the main line of an X-ray photoelectron spectrum (XPS). It counts from the clean face's vacuum level, with the substrate's own lines held where they are on the clean face, as spectra are aligned in practice. A measured spectrum counts from the sample's Fermi level, and so lies several eV lower, so it's the distances between the lines here, the substrate's included, that compare with one. A shift is this line less the other, so that a positive one is a higher binding energy. Its initial-state part is the change in the depth of the shell's Kohn–Sham level without a hole, and its final-state part is the rest, which is negative where the hole is better screened. Satellites, multiplets and vibrations are left out.", "method": "Plane-wave PAW DFT in VASP 6.6.1, in r²SCAN, HSE06 and PBEsol, all on that one structure, with a cutoff of 450 eV, real-space projectors, Gaussian smearing of 0.05 eV, the Γ point, and the Coulomb kernel cut off across the vacuum. The PAW files are Si_GW, O, H, B and F. Each energy is the difference of two self-consistent total energies, with and without the hole (ΔSCF). The hole is spherical and has no spin, and the rest of the core is frozen. The runs have no spin. The electron leaves the slab. Our own classical correction turns the thin slab, with a hole in every cell, into a thick solid with one hole. It treats the hole as a charge in a layered dielectric (after Komsa and Pasquarello, Phys. Rev. Lett. 110, 095505, 2013), whose permittivity is the slab's own answer to a field in r²SCAN. With a hole the bands' fillings are held, with few or no empty bands, so VASP's warnings of too few bands and of their order are expected. The energy is minimised until a step gains under 3 meV, or for at most 16 steps (twice, if those still gain over 30), in PBEsol from the ground state's orbitals, and then in each other functional from the last one's. That aims at the state which grows out of the ground state, though where the hole pulls an empty level down, electrons can drift into it. Charges are Bader's, from critic2, and count the hole's own. They're only a rough guide to a shift, since a hole makes its atom's basin swell, and the border between two atoms of one element moves easily. So a species' gain of Bader electrons overstates what the hole draws from the slab, most of all where its atom is bonded to the surface. A bond here is a distance within about 0.4 Å of the sum of two covalent radii.", "scale": "The calculation gives only differences, so each functional is made to match one measured line of each element, which no shift depends on: B 1s at 199.98 eV in BCl3 gas (as given by Beach, 1985); F 1s at 694.31 eV in HF gas (as given by Beach, 1985); O 1s at 539.9 eV in H2O gas (as given by Ozaki et al., 2016); Si 2p3/2 at 107.1 eV in SiH4 gas (our estimate from the 107.3 eV that Ozaki et al., 2016 give for Si 2p, which we take for the doublet's centre).", "known_errors": "Our lab check was on OH, water and small molecules on oxides, half of them on TiO₂. r²SCAN missed 14 measured shifts between two lines of one element in one sample by 0.30 eV on average, or 11% of their mean size (HSE06 by 0.31 eV and PBEsol by 0.29 eV), and by 1.1 at most, and had the right sign in 14 of the 14 of 0.2 eV or more. It missed 4 distances between lines of unlike elements by 0.34 eV on average, or 0.16% (HSE06 by 0.26 eV and PBEsol by 0.53 eV), and by 0.5 at most. That met our own marks. It had no case like this one, with such a species on this sort of substrate, so these values' errors may be larger. On the molecules by which we chose the PAW files, r²SCAN's shifts differed on average from those of all-electron PySCF, whose whole core relaxes, by 0.10 eV for B (3%; 5 molecules; 0.12 eV in the final-state part alone), 0.03 eV for F (3%; 8 molecules; 0.01 eV in the final-state part alone), 0.03 eV for O (2%; 8 molecules; 0.05 eV in the final-state part alone) and 0.18 eV for Si (7%; 6 molecules; 0.11 eV in the final-state part alone). In tests on a few insulators and semiconductors, a line moved by 0.03 eV on average and 0.16 at most with the holes twice as far apart, at the same coverage (21 holes, in PBEsol); by 0.03 eV on average and 0.10 at most with a thicker slab (9 holes, in PBEsol); by 0.01 eV on average and 0.08 at most with a finer k-mesh (15 holes, in PBEsol); by 0.03 eV on average and 0.13 at most with a cutoff of 600 eV and exact projectors (9 holes, in r²SCAN). Between our thin slabs of one compound, the distance of the substrate's own lines from each other varies by up to about 0.4 eV (0.7 in SrTiO₃). No shift of a surface species from a free molecule was checked against measurements, and such a one also has the error of the face's vacuum level. The lines are for this coverage, and include the field of the species in the other cells. In three PBEsol tests outside metals, a quarter of the coverage moved a line by 0.14 to 0.37 eV, or 14 to 27% of the species' change to the vacuum level. A line also depends on its structure: bonds 0.02 Å shorter moved one molecule's Hf 4f by 0.22 eV.", "substrate": {"about": "Its own lines are of a hole on one atom near the clean slab's middle, which is only 5 Å under its outermost atoms, moved by their initial-state shifts to the mean of that element's atoms there.", "binding_energy_eV": {"Si 2p3/2": {"r²SCAN": 108.69, "HSE06": 108.74, "PBEsol": 108.44}, "O 1s": {"r²SCAN": 538.0, "HSE06": 537.98, "PBEsol": 537.98}}, "electronic_permittivity_in_the_slab's_middle_in_r²SCAN": 2.4, "change_of_the_vacuum_level_from_the_clean_face's_in_r²SCAN_eV": 0.54}, "lines": [{"line": "B 1s", "atom": "B1", "which_is": "B in BF3, bonded to 3 F, and to O of the surface", "atoms_like_it_with_itself": 1, "bond_lengths_ang": {"F": [1.34, 1.37, 1.39], "surface O": [1.62]}, "height_over_the_clean_face's_outermost_heavy_atom_ang": 1.4, "binding_energy_eV": {"r²SCAN": 200.29, "HSE06": 200.21, "PBEsol": 200.13}, "shifts": [{"from": "free BF3's B bonded to 3 F", "eV": {"r²SCAN": -2.62, "HSE06": -2.65, "PBEsol": -2.61}, "initial-state_part_in_r²SCAN_eV": -0.86, "final-state_part_in_r²SCAN_eV": -1.76}], "in_r²SCAN": {"bader_charge_without_and_with_the_hole_e": [2.46, 2.34], "species'_gain_of_bader_electrons_with_the_hole": 0.37, "correction_for_the_hole's_images_already_included_eV": 2.53}}, {"line": "F 1s", "atom": "F2", "which_is": "F in BF3, bonded to B", "atoms_like_it_with_itself": 3, "bond_lengths_ang": {"B": [1.37]}, "height_over_the_clean_face's_outermost_heavy_atom_ang": 1.4, "binding_energy_eV": {"r²SCAN": 691.91, "HSE06": 691.88, "PBEsol": 691.85}, "shifts": [{"from": "free BF3's F bonded to B", "eV": {"r²SCAN": -2.89, "HSE06": -2.93, "PBEsol": -2.93}, "initial-state_part_in_r²SCAN_eV": -1.58, "final-state_part_in_r²SCAN_eV": -1.31}], "in_r²SCAN": {"bader_charge_without_and_with_the_hole_e": [-0.84, -0.01], "species'_gain_of_bader_electrons_with_the_hole": 0.09, "range_of_the_like_atoms'_initial-state_shifts_from_this_one_eV": [-0.28, 0.28], "correction_for_the_hole's_images_already_included_eV": 2.53}}, {"line": "O 1s", "atom": "O3", "which_is": "surface O bonded to H and Si, and to B of the species", "atoms_like_it_with_itself": 1, "bond_lengths_ang": {"H": [1.02], "Si": [1.67], "species B": [1.62]}, "hydrogen_bonds": ["donated to O, 1.55 Å from the H"], "height_over_the_clean_face's_outermost_heavy_atom_ang": -0.1, "binding_energy_eV": {"r²SCAN": 539.48, "HSE06": 539.49, "PBEsol": 539.4}, "shifts": [{"from": "the substrate's own line", "eV": {"r²SCAN": 1.47, "HSE06": 1.51, "PBEsol": 1.42}, "initial-state_part_in_r²SCAN_eV": 1.13, "final-state_part_in_r²SCAN_eV": 0.34}], "in_r²SCAN": {"bader_charge_without_and_with_the_hole_e": [-1.54, -0.91], "correction_for_the_hole's_images_already_included_eV": 2.37}}], "agreement_of_the_functionals": {"shifts_whose_sign_they_agree_on": 3, "shifts_whose_sign_they_disagree_on": 0, "their_mean_span": "0.06 eV, or 2% of the shifts' mean size"}, "clean_face's_top_atoms'_binding_energies_in_r²SCAN_eV": ["O bonded to H and Si, 0.3 Å deep: 538.32", "O bonded to 2 Si, 1.5 Å deep: 538.17", "O bonded to 2 Si, 2.3 Å deep: 538.12"], "structure": {"about": "In Å, with z along the outward normal. The atoms with lines are numbered, and the rest of the species and the slab's nearest atoms follow.", "cell_ang": [[12.878, 0.0, 0.0], [-6.439, 11.153, 0.0], [0.0, 0.0, 22.0]], "atoms": ["B1 0.00 0.00 0.00", "F2 0.39 1.31 0.01", "O3 -0.61 -0.19 -1.49", "F 1.09 -0.86 0.03", "F -0.97 -0.34 0.86", "H -0.87 -1.17 -1.62", "Si -1.07 1.14 -2.38", "H 2.37 0.04 -0.68", "O -1.02 -2.70 -1.51", "O 0.28 1.88 -2.86", "O -1.99 2.10 -1.46", "O 3.05 0.43 -1.26", "O -1.87 0.70 -3.70", "H -1.96 -2.96 -1.45", "H -2.94 1.87 -1.42", "H 3.18 2.15 -1.39", "O -3.37 -1.21 -2.87", "H -1.54 3.78 -1.45", "O 1.23 -2.80 -2.87", "Si -2.94 -0.40 -4.20"]}, "run_times": ["the ground state of a slab in VASP, in PBEsol and then r²SCAN and then HSE06, with its answer to a field (151 atoms): 1,851 s on 16 vCPUs (AMD EPYC).", "a core hole of a slab in VASP, in PBEsol and then r²SCAN and then HSE06, 3 runs (151 atoms): 878 to 1,539 s each on 16 vCPUs (AMD EPYC, Intel Xeon)."]}